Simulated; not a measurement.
{"series": "Ir(CH2CHCH2)(CO)3* → Ir(CH2CHCH2)(CO)2* + CO* on Ir(211)", "what_changes": "the layer that covers the face", "about": "These values are gathered from the members' own records, and the series may have further members that aren't given here. A pair of members is compared in the methods that have both. The methods disagree on it if two put it in opposite orders, each by more than any stated margin, and it's otherwise too close to tell if one is within that margin. Signs are counted likewise. A percentage is null where the mean size is within the margin. Agreement between methods doesn't show that they're right.", "quantities": [{"quantity": "the top above the free molecule, in eV", "methods_and_checks": ["Plane-wave PAW DFT. rev-vdW-DF2 made the structures and vibrations, from starts that learned potentials proposed, and r²SCAN+rVV10, optB88-vdW and RPBE are single points on those structures. optB88-vdW is close kin to rev-vdW-DF2, so their agreement shows little. RPBE has no dispersion, so it binds large fragments too weakly, to the slab and to each other. A star marks what is adsorbed. Energies are electronic, with no zero-point energy unless they say so. PET-MAD ran with D3 dispersion. A covered cell keeps its whole layer, and no barrier to getting through that is counted. Against 15 barriers of small molecules on Ru, Rh, Ir and NiAl, derived from measurements (three are those of functionals that match molecular beams, one of them RPBE), the mean absolute error was 0.41 eV (46% of the mean size) in rev-vdW-DF2, 0.50 (55%) in r²SCAN+rVV10, 0.35 (39%) in optB88-vdW and 0.16 (18%) in RPBE. On average rev-vdW-DF2 put the 7 from the gas 0.56 eV (77%) too low, the 5 splittings on the surface 0.29 eV (31%) too low and the 3 recombinations 0.28 eV (22%) too high. In rev-vdW-DF2, 29 differences between them of over 0.2 eV (0.87 on average) were 58% off, and 86% had the right sign. So rev-vdW-DF2 missed our pass mark (0.2 eV and 25%, with differences under 50% off and 85% right in sign). RPBE met it. Trends between faces are barely tested. No measured case had a halogen, a precursor or a large ligand, or was on Mo or a silicide. That check is of clean faces. Among spectators only two values were checked, water's binding among O on Ru and CO's barrier to burning among O on Rh (with 0.44 of a layer, against the measured 0.5), and the mean absolute error was 0.18 eV (20% of the mean size) in rev-vdW-DF2, 0.33 (37%) in r²SCAN+rVV10, 0.18 (21%) in optB88-vdW and 0.27 (30%) in RPBE. These are too few for a pass."], "members": [{"member": "CH2CHCH2*, 4 in the cell, or 2.2 a nm²", "note": "Its own record lists doubts.", "rev-vdW-DF2": -3.17, "r²SCAN+rVV10": -3.79, "optB88-vdW": -3.06, "RPBE": 0.01}, {"member": "H*, 10 in the cell, or 5.5 a nm²", "note": "On the lowest proposed path DFT found no saddle, and its start relaxed straight to the products. Its own record lists doubts.", "rev-vdW-DF2": -3.32, "r²SCAN+rVV10": -3.97, "optB88-vdW": -3.25, "RPBE": -1.26}, {"member": "CO*, 14 in the cell, or 7.7 a nm²", "note": "Its own record lists doubts.", "rev-vdW-DF2": -2.57, "r²SCAN+rVV10": -3.38, "optB88-vdW": -2.47, "RPBE": 1.13}, {"member": "NH*, 14 in the cell, or 7.7 a nm²", "note": "Its own record lists doubts.", "rev-vdW-DF2": -3.07, "r²SCAN+rVV10": -3.79, "optB88-vdW": -2.95, "RPBE": -0.17}, {"member": "O*, 14 in the cell, or 7.7 a nm²", "note": "Its own record lists doubts.", "rev-vdW-DF2": -2.24, "r²SCAN+rVV10": -3.15, "optB88-vdW": -2.09, "RPBE": 1.01}], "agreement": {"margin": 0.05, "all methods but RPBE": {"on_each_member's_sign": {"agree": 5, "disagree": 0}, "on_each_pair's_order": {"agree": 9, "disagree": 0, "too_close_to_tell": 1}}, "all methods": {"on_each_member's_sign": {"agree": 2, "disagree": 2, "too_close_to_tell": 1}, "on_each_pair's_order": {"agree": 8, "disagree": 2}}, "r²SCAN+rVV10 against rev-vdW-DF2": {"on_each_member's_sign": {"agree": 5, "disagree": 0}, "on_each_pair's_order": {"agree": 9, "disagree": 0, "too_close_to_tell": 1}, "mean_difference": -0.742, "mean_absolute_difference_as_percent_of_the_mean_size": 25.8, "mean_absolute_difference_in_changes_between_members_as_percent_of_their_mean_size": 26.8}, "optB88-vdW against rev-vdW-DF2": {"on_each_member's_sign": {"agree": 5, "disagree": 0}, "on_each_pair's_order": {"agree": 10, "disagree": 0}, "mean_difference": 0.11, "mean_absolute_difference_as_percent_of_the_mean_size": 3.8, "mean_absolute_difference_in_changes_between_members_as_percent_of_their_mean_size": 6.5}, "RPBE against rev-vdW-DF2": {"on_each_member's_sign": {"agree": 2, "disagree": 2, "too_close_to_tell": 1}, "on_each_pair's_order": {"agree": 8, "disagree": 2}, "mean_difference": 3.02, "mean_absolute_difference_as_percent_of_the_mean_size": 105.0, "mean_absolute_difference_in_changes_between_members_as_percent_of_their_mean_size": 131.5}}}]}